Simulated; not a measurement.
{"formula": "ErNiIn", "space_group": "P-62m", "property": "Bader charges", "method": {"name": "r²SCAN, with Bader's analysis of the density", "program": "our DFT code", "known_error": "In our tests on ten compounds of lanthanides with 4f in the core, our DFT code's charge on the lanthanide was 0.03 to 0.08 e higher than VASP's, and no other element's differed by more."}, "notes": ["Sites are numbered by element in the order of the structure's list, and are given only where an element's atoms differ by 0.05 e or more.", "A Bader charge is not an oxidation state: in a salt it's usually smaller, and in an alloy it also counts how the atoms share the space.", "Our own script averages the atoms' charges, and gives any maximum of the density on a bond between two like atoms of a non-metal or metalloid to those atoms.", "Electrons between the atoms, as in an electride, count as an atom's unless the density has a maximum there.", "The remaining notes are on the crystal's structure and ground state.", "Er is calculated as trivalent, with its 4f electrons held in the core, so their moment and levels are left out. Its PAW file is pslibrary's, regenerated with an added f projector that was set by agreement with VASP."], "structure": {"cell": {"a": 7.375, "c": 3.708}, "sites": [["Er", "3f", 0.4104, 0, 0], ["Ni", "1a", 0, 0, 0], ["Ni", "2d", "1/3", "2/3", 0.5], ["In", "3g", 0.7445, 0, 0.5]], "relaxed_in": "r²SCAN", "starting_structure": "a calculated one from the Materials Project"}, "values": {"mean_charges_e": {"Er": 1.49, "Ni": -1.11, "In": -0.38}, "charges_of_unlike_sites_e": {"Ni1": -0.85, "Ni2": -1.24}, "mean_basin_volumes_Å3": {"Er": 16.3, "Ni": 19.3, "In": 22.7}}, "ground_state": {"method": "r²SCAN", "program": "our DFT code", "energy_above_hull_meV_per_atom": 6, "magnetic_order_without_4f_moments": "none"}, "run_times": {"this_property": ["Our DFT code, r²SCAN single point with Bader charges (9 atoms, 637 k-points): 45 s on 4 vCPUs (AMD EPYC)."]}}